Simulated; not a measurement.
{"formula": "KDy(C2O4)(SO4)·H2O", "space_group": "P2_1/c", "property": "effective masses", "method": {"name": "r²SCAN+rVV10 without spin–orbit coupling or phonons, as the bare bands' conductivity masses, averaged over each edge's carriers at 300 K", "program": "Our DFT code and BoltzTraP2 26.3.1"}, "notes": ["A carrier's mass is the harmonic mean over directions.", "The distance to the next band is the least at one k-point, among the states within 0.1 eV of the edge.", "A density-of-states mass gives the effective density of states at 300 K, and can lie under the conductivity mass where a band isn't parabolic.", "Real 4f levels, which are left out, can lie within the gap, and then take the place of a band edge.", "Values are capped at 50 mₑ. A heavier mass is only rough, and the interpolation's noise can make it far too light.", "The remaining notes are on the crystal's structure and ground state.", "Dy is calculated as trivalent, with its 4f electrons held in the core, so their moment and levels are left out. Its PAW file is pslibrary's, regenerated with an added f projector that was set by agreement with VASP.", "The gap in r²SCAN+rVV10 is usually too narrow, but the 4f levels that are left out, above all Pr's and Tb's, can really lie inside a wide gap, and make the real one narrower still."], "caution": "Some of these results are doubtful; see the notes after them.", "structure": {"cell": {"a": 6.498, "b": 8.448, "c": 14.425, "beta": 112.99}, "sites": [["K", "4e", 0.0374, 0.1515, 0.3026], ["Dy", "4e", 0.3304, 0.244, 0.5858], ["H", "4e", 0.0344, 0.0368, 0.9213], ["H", "4e", 0.2695, 0.0334, 0.9172], ["C", "4e", 0.3659, 0.5332, 0.733], ["C", "4e", 0.4113, 0.0376, 0.7791], ["S", "4e", 0.2636, 0.6656, 0.0274], ["O", "4e", 0.0531, 0.7427, 0.961], ["O", "4e", 0.1766, 0.0931, 0.945], ["O", "4e", 0.2168, 0.052, 0.1707], ["O", "4e", 0.2466, 0.0068, 0.5034], ["O", "4e", 0.2625, 0.1278, 0.723], ["O", "4e", 0.3024, 0.6891, 0.1336], ["O", "4e", 0.3482, 0.6088, 0.804], ["O", "4e", 0.3942, 0.554, 0.3449], ["O", "4e", 0.4502, 0.7365, 1.0073]], "relaxed_in": "r²SCAN+rVV10", "starting_structure": "a calculated one from the Materials Project"}, "values": {"electron_mass_mₑ": 3.8, "electron_masses_by_direction_mₑ": {"along b": 1.7, "at 7° from the normal to the bc plane": 10, "at 7° from c": 12}, "electron_density_of_states_mass_mₑ": 4.4, "effective_density_of_conduction_states_at_300_K_per_cm3": 2.3e+20, "conduction_bottom_at": "Γ", "distance_to_the_next_conduction_band_eV": 0.0, "hole_mass_mₑ": 19, "hole_masses_by_direction_mₑ": {"along a": 6.8, "along b": "over 50", "normal to the ab plane": "over 50"}, "hole_density_of_states_mass_mₑ": 14, "effective_density_of_valence_states_at_300_K_per_cm3": 1.3e+21, "valence_top_at": "Γ", "distance_to_the_next_valence_band_eV": 0.0}, "ground_state": {"method": "r²SCAN+rVV10", "program": "our DFT code", "energy_above_hull_meV_per_atom": 14, "magnetic_order_without_4f_moments": "none"}, "notes_on_the_results": {"notes": ["Holes, whose edge lies at Γ: 6.79 mₑ along a, 100 along b and 280 normal to the ab plane, with a harmonic mean of 18.7. Their density-of-states mass, with all bands and valleys, is 13.7 mₑ. At the edge's own wavevector, the next band lies 0.02 eV lower. Among the states within 0.1 eV of the edge, that vertical distance falls to zero."], "on_the_method": {"known_error": "We have no test on bands as narrow as its electrons' and holes', whose masses depend strongly on the functional, and whose real carriers often hop as small polarons."}}, "run_times": {"this_property": ["Our DFT code, r²SCAN+rVV10 single point with band energies, 5 runs (64 atoms, 18 k-points): from 25 s (bands at 28 k-points) to 3.2 min (bands at 320 k-points) on 16 vCPUs (AMD EPYC), summing to 10 min.", "BoltzTraP2, band interpolation and Boltzmann transport (64 atoms, 16 bands, 392 irreducible k-points): 5 s on 4 vCPUs (Intel Xeon).", "Together these used 2.8 vCPU-hours."]}}